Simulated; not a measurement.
{"series": "Exchange of NsBu2 in SiH3(NsBu2) with a co-reactant, in the gas", "what_changes": "the co-reactant", "about": "These values are gathered from the members' own records, and the series may have further members that aren't given here. A pair of members is compared in the methods that have both. The methods disagree on it if two put it in opposite orders, each by more than any stated margin, and it's otherwise too close to tell if one is within that margin. Signs are counted likewise. A percentage is null where the mean size is within the margin. Agreement between methods doesn't show that they're right.", "quantities": [{"quantity": "the reaction's enthalpy at 298 K, in kJ/mol", "methods_and_checks": ["Single points, in Gaussian bases, on PBE0-D3(BJ) structures, with shared vibrational and spin–orbit terms. CCSD(T) is in a triple-zeta basis, with MP2's correction to quadruple zeta. A member may never have been made. The check that follows covers only the members that are marked as within it. On 30 measured exchange enthalpies (nearly all the mean, per ligand, of replacing all of a centre's halides, methyls or hydrides with HF or water), ωB97M-V is off by a mean of 5 kJ/mol (11%), and passes the marks that were set beforehand."], "members": [{"member": "HF, which leaves F on the centre and gives H–NsBu2", "ωB97M-V": -84.1, "PBE0-D3(BJ)": -78.4, "r²SCAN-D4": -89.1, "ωB97M(2)": -85.0, "CCSD(T)": -85.0}, {"member": "NH3, which leaves NH2 on the centre and gives H–NsBu2", "ωB97M-V": -4.1, "PBE0-D3(BJ)": -3.8, "r²SCAN-D4": -6.4, "ωB97M(2)": -4.7, "CCSD(T)": -3.8}, {"member": "H2O, which leaves OH on the centre and gives H–NsBu2", "ωB97M-V": -42.1, "PBE0-D3(BJ)": -39.1, "r²SCAN-D4": -46.6, "ωB97M(2)": -43.3, "CCSD(T)": -42.9}], "agreement": {"margin": 4.0, "all methods": {"on_each_member's_sign": {"agree": 2, "disagree": 0, "too_close_to_tell": 1}, "on_each_pair's_order": {"agree": 3, "disagree": 0}}, "PBE0-D3(BJ) against ωB97M-V": {"on_each_member's_sign": {"agree": 2, "disagree": 0, "too_close_to_tell": 1}, "on_each_pair's_order": {"agree": 3, "disagree": 0}, "mean_difference": 3.0, "mean_absolute_difference_as_percent_of_the_mean_size": 6.9, "mean_absolute_difference_in_changes_between_members_as_percent_of_their_mean_size": 6.7}, "r²SCAN-D4 against ωB97M-V": {"on_each_member's_sign": {"agree": 3, "disagree": 0}, "on_each_pair's_order": {"agree": 3, "disagree": 0}, "mean_difference": -3.93, "mean_absolute_difference_as_percent_of_the_mean_size": 9.1, "mean_absolute_difference_in_changes_between_members_as_percent_of_their_mean_size": 3.4}, "ωB97M(2) against ωB97M-V": {"on_each_member's_sign": {"agree": 3, "disagree": 0}, "on_each_pair's_order": {"agree": 3, "disagree": 0}, "mean_difference": -0.9, "mean_absolute_difference_as_percent_of_the_mean_size": 2.1, "mean_absolute_difference_in_changes_between_members_as_percent_of_their_mean_size": 0.7}, "CCSD(T) against ωB97M-V": {"on_each_member's_sign": {"agree": 2, "disagree": 0, "too_close_to_tell": 1}, "on_each_pair's_order": {"agree": 3, "disagree": 0}, "mean_difference": -0.467, "mean_absolute_difference_as_percent_of_the_mean_size": 1.5, "mean_absolute_difference_in_changes_between_members_as_percent_of_their_mean_size": 1.5}}}, {"quantity": "the saddle point's enthalpy over the separate reactants at 298 K, in kJ/mol", "methods_and_checks": ["Single points, in Gaussian bases, on PBE0-D3(BJ) structures, with shared vibrational and spin–orbit terms. CCSD(T) is in a triple-zeta basis, with MP2's correction to quadruple zeta. A member may never have been made. The check that follows covers only the members that are marked as within it. A check on 9 measured activation energies (of β-hydride elimination from alkyls of B, Al and Ga, and of the decay of SiH4, Si2H6 and GeH4) missed its marks, as only 5 gave a saddle in PBE0. With ωB97M-V added for such saddles, 9 of the same cases give one, and ωB97M-V is off by a mean of 10 kJ/mol (6.3%), and most on Si2H6, whose saddle lies under its products. Its changes between like molecules are 83% off, and too few are clear for a verdict. Any complex of the two reactants isn't calculated here. Where a Lewis acid meets a base such as NH3 or H2O, the barrier from their complex can be higher by 100 kJ/mol or more."], "members": [{"member": "HF, which leaves F on the centre and gives H–NsBu2", "ωB97M-V": 3.0, "PBE0-D3(BJ)": 2.5, "r²SCAN-D4": -6.0, "ωB97M(2)": 6.5, "CCSD(T)": 12.4}, {"member": "NH3, which leaves NH2 on the centre and gives H–NsBu2", "ωB97M-V": 116.5, "PBE0-D3(BJ)": 103.8, "r²SCAN-D4": 103.4, "ωB97M(2)": 120.2, "CCSD(T)": 119.6}, {"member": "H2O, which leaves OH on the centre and gives H–NsBu2", "ωB97M-V": 67.4, "PBE0-D3(BJ)": 61.7, "r²SCAN-D4": 56.2, "ωB97M(2)": 70.8, "CCSD(T)": 72.6}], "agreement": {"margin": 4.0, "all methods": {"on_each_member's_sign": {"agree": 2, "disagree": 1}, "on_each_pair's_order": {"agree": 3, "disagree": 0}}, "PBE0-D3(BJ) against ωB97M-V": {"on_each_member's_sign": {"agree": 2, "disagree": 0, "too_close_to_tell": 1}, "on_each_pair's_order": {"agree": 3, "disagree": 0}, "mean_difference": -6.3, "mean_absolute_difference_as_percent_of_the_mean_size": 10.1, "mean_absolute_difference_in_changes_between_members_as_percent_of_their_mean_size": 10.7}, "r²SCAN-D4 against ωB97M-V": {"on_each_member's_sign": {"agree": 2, "disagree": 0, "too_close_to_tell": 1}, "on_each_pair's_order": {"agree": 3, "disagree": 0}, "mean_difference": -11.1, "mean_absolute_difference_as_percent_of_the_mean_size": 17.8, "mean_absolute_difference_in_changes_between_members_as_percent_of_their_mean_size": 3.6}, "ωB97M(2) against ωB97M-V": {"on_each_member's_sign": {"agree": 2, "disagree": 0, "too_close_to_tell": 1}, "on_each_pair's_order": {"agree": 3, "disagree": 0}, "mean_difference": 3.53, "mean_absolute_difference_as_percent_of_the_mean_size": 5.7, "mean_absolute_difference_in_changes_between_members_as_percent_of_their_mean_size": 0.3}, "CCSD(T) against ωB97M-V": {"on_each_member's_sign": {"agree": 2, "disagree": 0, "too_close_to_tell": 1}, "on_each_pair's_order": {"agree": 3, "disagree": 0}, "mean_difference": 5.9, "mean_absolute_difference_as_percent_of_the_mean_size": 9.5, "mean_absolute_difference_in_changes_between_members_as_percent_of_their_mean_size": 5.6}}}]}